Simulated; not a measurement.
{"formula": "Ca2Au3Ga", "space_group": "Fmmm", "property": "Mössbauer parameters", "of": {"nucleus": "197Au"}, "method": {"name": "r²SCAN", "program": "dft", "known_error": "Those of linear gold(I) were 11 to 38% too small, and those of square-planar gold(III) up to 1.9 mm/s off, most of all where the measured one is near zero."}, "notes": ["Spin–orbit coupling is left out, which can move the gradients at and beside Au. In our tests it moved some heavy elements' by next to nothing, and Bi's in Bi₂Se₃ by over half.", "The line was fitted to shifts from −1.47 to +2.45 mm/s, so one outside that range may be further off."], "caution": "The crystal's structure or ground state is in some doubt; see the notes after the results.", "values": {"sites": {"Au1": {"isomer_shift_mm_per_s": null, "quadrupole_splitting_mm_per_s": 3.15, "Vzz_1e21_V_per_m2": 28.2, "asymmetry": 0.56, "Vzz_axis": "along a"}, "Au2": {"isomer_shift_mm_per_s": null, "quadrupole_splitting_mm_per_s": 3.64, "Vzz_1e21_V_per_m2": 32.9, "asymmetry": 0.5, "Vzz_axis": "along a"}}}, "structure": {"cell": {"a": 7.228, "b": 9.239, "c": 15.889}, "sites": [["Ca", "8f", 0.25, 0.25, 0.25], ["Ca", "8g", 0.2416, 0, 0], ["Au", "8i", 0, 0, 0.1731], ["Au", "16m", 0, 0.2383, 0.4131], ["Ga", "8i", 0, 0, 0.3331]], "relaxed_in": "r²SCAN", "starting_structure": "a calculated one from the Alexandria database"}, "ground_state": {"method": "r²SCAN", "program": "dft", "energy_above_hull_meV_per_atom": 26, "magnetic_order": "none"}, "notes_on_the_results": {"notes": ["The parameters are for atoms at rest. Velocities are for the γ ray of 77.3 keV. The splitting has the sign of eQVzz, for the ground level's tabulated quadrupole moment Q of +547 mb (Stone, IAEA, INDC(NDS)-0833, 2021). A site's number counts its element's sites in the structure's order.", "At Au1 the isomer shift comes out as +4.78 mm/s.", "At Au2 the isomer shift comes out as +4.84 mm/s.", "By Löwdin's projections in the DFT code, Au1's d orbitals hold 9.67 electrons, and dxy + dx²−y² − (dxz + dyz)/2 − dz² is −0.03, with z along the axis of Vzz; Au2's d orbitals hold 9.69 electrons, and dxy + dx²−y² − (dxz + dyz)/2 − dz² is −0.05, with z along the axis of Vzz. These counts move charge from anions to cations, so they compare only between sites with like neighbours, and to about 0.03 electron. A positive imbalance makes Vzz more positive, but uneven p orbitals, which aren't counted, often outweigh it.", "The isomer shift is against a source in Pt, from the density at the nucleus by a straight line that is fitted to the measured shifts of 12 sites. It misses those by nearly a fifth of their range, so the shift isn't given as a value.", "The remaining notes are on the crystal's structure and ground state.", "Another structure of this formula, one built by analogy with a form of Ca₂Au₃Zn, in space group Cm, lies 24 meV per atom below the crystal."]}, "run_times": {"this_property": ["r²SCAN single point with electric field gradients (12 atoms, 720 k-points): 2.9 min on 4 vCPUs (Intel Xeon).", "r²SCAN single point with electric field gradients on a coarser k-mesh as a check (12 atoms, 320 k-points): 88 s on 4 vCPUs (Intel Xeon).", "r²SCAN single point (12 atoms, 320 k-points): 74 s on 4 vCPUs (Intel Xeon).", "Together these used 22 vCPU-minutes."]}}